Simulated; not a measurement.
{"formula": "LaFeCo3B", "space_group": "P6/mmm", "property": "orbital make-up of the electronic states", "method": {"name": "r²SCAN, with Löwdin's projections of the states", "program": "our DFT code", "known_error": "In our tests on 61 crystals, our DFT code and VASP agreed within 0.05 eV on a centre and 1 point on a share nine times in ten, but another choice of orbitals often changes a share by 10 to 60% of itself, and typically moves a centre by 0.1 eV, or by 0.3 for an early metal's d and 0.7 for a metal's p."}, "notes": ["Our DFT code projects the states on free atoms' orbitals, made orthogonal by Löwdin's method, and our own script averages over energy, so counts and shares are approximate.", "A shell's centre is the mean energy of the middle 80% of its filled states, over all its element's atoms, and its marks are the means around their 10% and 90% points. Its count includes its share of the bonds, so a formally empty shell has one too.", "Energies are from the Fermi level, and states are counted down to −12 eV, or −17 for La 5d and B 2p. A shell may have gaps between its marks, so its centre is a mean and needn't be a level. Weight in a distant band can pull a mark far out, and the centre too.", "Densities of states are of both spins, and are converged to about 5%, except beside narrow peaks and in dips. Those at the Fermi level are averaged over about 0.1 eV, so beside a steep edge they take in its tail.", "The rest of the states lies in shells that aren't named, such as most elements' outer s, or in no orbital, as between the atoms. Most metals' empty p shells aren't projected on, so their neighbours' counts and shares take in part of that weight.", "The d shell of La is wide enough to take in part of the neighbours' states, so its weight in the filled states and at the Fermi level can be too high.", "The f shell of La is empty in the free atom, so its count is mixed in from other states, and its weight in the filled states and at the Fermi level depends much on the projection.", "The remaining notes are on the crystal's structure and ground state.", "r²SCAN puts the magnetic metals Cr, Fe and Co too low in energy beside many of their compounds, so one that has been made can seem unstable, most of all where that element is among its competing phases.", "r²SCAN can give a metal moments that are too large, or that the real one lacks, and can choose the wrong order."], "caution": "The crystal's structure or ground state is in some doubt; see the notes after the results.", "structure": {"cell": {"a": 5.177, "c": 6.761}, "sites": [["La", "1a", 0, 0, 0], ["La", "1b", 0, 0, 0.5], ["Fe", "2c", "1/3", "2/3", 0], ["Co", "6i", 0.5, 0, 0.2904], ["B", "2d", "1/3", "2/3", 0.5]], "relaxed_in": "r²SCAN", "starting_structure": "a guess, made by putting other elements into another crystal's structure, and relaxing or resizing it with learned potentials"}, "values": {"filled_shells": {"La 5d": {"electrons_per_atom": 2.5, "centre_eV": -2.87, "lower_mark_eV": -6.4, "upper_mark_eV": -0.8}, "La 4f": {"electrons_per_atom": 0.3, "centre_eV": -1.8, "lower_mark_eV": -4.1, "upper_mark_eV": -0.3}, "Fe 3d": {"electrons_per_atom": 6.6, "centre_eV": -3.05, "lower_mark_eV": -4.5, "upper_mark_eV": -1.1}, "Co 3d": {"electrons_per_atom": 7.8, "centre_eV": -1.93, "lower_mark_eV": -3.9, "upper_mark_eV": -0.6}, "B 2p": {"electrons_per_atom": 2.7, "centre_eV": -3.87, "lower_mark_eV": -6.3, "upper_mark_eV": -1.4}}, "states_at_the_fermi_level_per_eV_per_atom": 0.74, "mean_states_per_eV_per_atom_in_ranges_from_the_fermi_level": {"−1.5 to 0 eV": 1.27, "−0.3 to 0 eV": 0.87, "0 to 0.3 eV": 0.67, "0 to 1.5 eV": 0.73}, "shares_at_the_fermi_level_percent": {"Co 3d": 70, "Fe 3d": 8, "La 5d": 6, "B 2p": 5, "La 4f": 2, "the rest": 9}, "states_at_the_fermi_level_per_eV_per_atom_of_its_element": {"La 5d": 0.26, "La 4f": 0.089, "Fe 3d": 0.37, "Co 3d": 1.03, "B 2p": 0.2}}, "ground_state": {"method": "r²SCAN", "program": "our DFT code", "energy_above_hull_meV_per_atom": 138, "magnetic_order": "ferromagnetic", "kind_of_order_is_decided_in_this_method": false}, "notes_on_the_results": {"notes": ["Within 1.5 eV of the Fermi level the density of states, per eV and atom and averaged over about 0.1 eV, is highest (2.20) at the lower end of that range. Within 1.5 eV of the Fermi level it is lowest (0.43) at +0.70 eV.", "The remaining notes are on the crystal's structure and ground state.", "The magnetic order is undecided, since the lowest states are too close to rank with confidence."]}, "run_times": {"this_property": ["Our DFT code, r²SCAN single point with density of states (12 atoms, 384 k-points, 2,250-point k-mesh for the density of states, spin-polarised): 42 s on 16 vCPUs (AMD EPYC)."]}}